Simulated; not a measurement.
{"formula": "AgBiSe2", "space_group": "P-3m1", "property": "relaxed structure and formation energy", "method": {"name": "r²SCAN+rVV10", "program": "dft"}, "notes": ["A learned potential took the relaxation's first steps, and DFT finished it. No distortion of lower symmetry was looked for, except any that an order of spins or orbitals brings, so the crystal may be unstable against one.", "The values with spin–orbit coupling rest on a further run, with no atom moved. All the others leave it out. In our tests on four compounds of Pb, formation energies lay 0.12 eV per atom below measured enthalpies on average without the coupling, and 0.03 below with it.", "The hull is built from a list of measured and predicted phases of these elements, in the same method. Most of those were relaxed by a learned potential and then loosely by DFT, which in a few left the potential's cell as it was.", "In our tests the cohesive energies of 22 transition metals missed by 0.4 eV per atom on average, and a compound carries its elements' errors in proportion.", "Without spin–orbit coupling, which lowers free atoms of Tl, Pb, Bi and Po, the cohesive energy is too high.", "A crystal with this formula and space group has been made, but this one began from another, predicted structure, and needn't have the same arrangement of atoms.", "The formation energy is relative to fcc Ag, rhombohedral Bi and trigonal Se.", "r²SCAN+rVV10 puts Cu's and Ag's filled d levels too high, so such a compound's gap is typically 0.6 to 1.1 eV too narrow, and can close.", "With spin–orbit coupling a gap in r²SCAN+rVV10 is usually too narrow, so it needn't be nearer the real one than the gap without."], "caution": "Some of these results are doubtful; see the notes after them.", "values": {"formation_energy_eV_per_atom": -0.303, "energy_above_hull_meV_per_atom": 27, "cohesive_energy_eV_per_atom": 3.08, "band_gap_eV": 0.61, "gap_is_direct": false, "least_direct_gap_eV": 1.1, "density_g_per_cm3": 7.96, "volume_Å3_per_atom": 24.76, "magnetic_order": "none", "formation_energy_with_spin_orbit_eV_per_atom": -0.239, "band_gap_with_spin_orbit_eV": 0.29, "least_direct_gap_with_spin_orbit_eV": 0.78, "dimensions_of_bonding": 3, "is_polar": false, "nearest_neighbours_Å": {"Ag–Se": 2.87, "Bi–Se": 2.96}, "neighbours": {"Ag": "6 Se at 2.87 Å [AgSe₆ octahedron]", "Bi": "6 Se at 2.96 Å [BiSe₆ octahedron]", "Se": "3 Ag at 2.87 Å and 3 Bi at 2.96 Å"}, "shortest_distances_of_other_pairs_Å": {"Ag–Bi": 3.39}, "lowest_mixture_of_other_formulas": [{"formula": "AgBi3Se5", "space_group": "C2/m", "share_of_atoms": 0.75, "formation_energy_eV_per_atom": -0.386, "structure_is_by_analogy": true}, {"formula": "Ag2Se", "space_group": "P2_12_12_1", "share_of_atoms": 0.25, "formation_energy_eV_per_atom": -0.125, "structure_is_from": "the Materials Project"}], "energy_above_that_mixture_meV_per_atom": 18}, "measured": ["Measured on AgBiSe2 (room-temperature phase, hexagonal, P-3m1): density 7.94 g/cm³ (298 K, X-ray).", "Measured on AgBiSe2 (R-3m): volume 24.77 Å³/atom (diffraction)."], "structure": {"cell": {"a": 4.105, "c": 6.785}, "sites": [["Ag", "1a", 0, 0, 0], ["Bi", "1b", 0, 0, 0.5], ["Se", "2d", "1/3", "2/3", 0.2376]], "relaxed_in": "r²SCAN+rVV10", "before_relaxation": {"source": "a calculated one from the Alexandria database", "space_group": "P-3m1", "cell": {"a": 4.167, "c": 6.829}, "sites": [["Ag", "1a", 0, 0, 0], ["Bi", "1b", 0, 0, 0.5], ["Se", "2d", "1/3", "2/3", 0.238]]}}, "notes_on_the_results": {"notes": ["With a gap as narrow as this crystal's, r²SCAN+rVV10 can put the wrong valley lowest, as it does in Ge.", "Through its 6 Se, Ag shares faces with 2 Bi, edges with 6 Ag, and corners with 12 Bi. Through its 6 Se, Bi shares faces with 2 Ag, edges with 6 Bi, and corners with 12 Ag.", "The crystal lies 27 meV per atom above another structure of this formula, one from the Materials Project in space group R-3m. That structure has a formation energy of −0.330 eV per atom and 24.5 Å³ per atom, and is listed with 4 atoms in its primitive cell. On its own mesh of k-points, that structure's gap is 0.5 eV in r²SCAN+rVV10 (a full calculation, which looks between those k-points, may find it up to 1 eV narrower, or closed).", "No moments survive from a start with parallel spins.", "The band gap is indirect, from a point near k = (0.03, 0.13, 0.42) to A. At their nearest, the two edges' k-points lie 0.26 Å⁻¹ apart. The least direct gap lies at a point near k = (0, 0.19, 0.22). Here k is in the reciprocal axes of the conventional cell."], "on_the_method": {"known_error": "On compounds with a large volume per atom in our tests, it missed measured formation enthalpies by 0.06 eV per atom and volumes by 1.7% on average. Its competing phases and elements may have used any of our builds. Put on one zero, their energies agreed within 0.13 meV per atom in nine of ten, but about one magnetic run in fifty ended in another state."}}, "run_times": {"relaxation_and_ground_state": ["The learned potential PET-MAD, first guess at the structure, which DFT may not use (4 atoms): 13 s on 4 vCPUs (AMD EPYC).", "r²SCAN+rVV10 single point, 4 runs (4 atoms): from 7 s (144 k-points) to 10 s (576 k-points) on 4 vCPUs (AMD EPYC), summing to 34 s.", "r²SCAN+rVV10 relaxation (4 atoms, 240 k-points, 5 steps): 13 s on 4 vCPUs (AMD EPYC).", "r²SCAN+rVV10 single point with band energies, 5 runs (4 atoms, 288 k-points): from 6 s (bands at 15 k-points) to 13 s (bands at 174 k-points) on 4 vCPUs (AMD EPYC), summing to 46 s.", "r²SCAN+rVV10+SOC single point with band energies (4 atoms, 144 k-points, bands at 11 k-points): 12 s on 4 vCPUs (AMD EPYC).", "r²SCAN+rVV10+SOC single point with band energies (4 atoms, 144 k-points, with a search for the band edges over many further k-points): 5 s on 16 vCPUs (AMD EPYC).", "Together these used 9.2 vCPU-minutes."]}}